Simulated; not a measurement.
{"step": "AlH3(N(CH3)3)* → AlH3* + N(CH3)3*", "covered_by": "(Cp)*, 5 in the cell, or 3.1 a nm²", "abbreviations": {"Cp": "cyclopentadienyl, C5H5"}, "face": "RuAl(100)", "about": "Part of a network of reactions for the thermal atomic layer deposition of RuAl on itself. The slab was cut from the crystal at rev-vdW-DF2's lattice (a = 2.993 Å), and is 8.8 Å thick, with its lowest 57% of atoms held and Al outermost. In rev-vdW-DF2 it had the lowest surface energy of 8 endings of 5 low-index faces that aren't polar, each in its smallest cell, at chemical potentials midway between those of the film's equilibria with its two neighbouring solids. In rev-vdW-DF2's tests of this slab with Cl, CO and an adatom, a finer k-mesh than the energies' moved an energy of adsorption by up to 0.02 eV (0.9%), a wider cell (where the site was the same) by 0.02 eV (0.9%), and more held layers by 0.02 eV (1.2%), where the percentages are of those energies' mean size.", "method": "Plane-wave PAW DFT in our DFT code. rev-vdW-DF2 made the structures and vibrations, from starts that learned potentials proposed, and r²SCAN+rVV10, optB88-vdW and RPBE are single points on those structures. optB88-vdW is close kin to rev-vdW-DF2, so their agreement shows little. RPBE has no dispersion, so it binds large fragments too weakly, to the slab and to each other. A star marks what is adsorbed. Energies are electronic, with no zero-point energy unless they say so. PET-MAD ran with D3 dispersion. The slab is Al72Ru54, with its lowest 72 atoms held, in a cell of 1.61 nm² by 27.5 Å, with a dipole correction. Its k-mesh is 2×2 shifted for structures and 3×3 for energies, which are extrapolated from a Gaussian smearing of 0.2 eV. Each energy had a search for lower electronic states. rev-vdW-DF2's also tested for a magnet, and the other methods have spin only where it found one. In a bond or a structure the slab's atoms are marked (s) and the layer's (l), and z is from the slab's highest atom under the layer alone. Atoms count as bonded within 1.22 times the sum of their covalent radii plus 0.1 Å, and hollows of different stacking aren't told apart. Wavenumbers are with the slab held still, so by the reduced mass the stretch of a bond to one of its atoms is too low, by up to about half where that atom is much the lighter. The layer is held still too, so the stretch of a heavy atom's bond to one of its light atoms can be several times too low. The layer's copies are spectators, and whatever the equation names is added to them. Every structure has that same count, which stay whole on the slab but are arranged anew, and its energy is taken against the layer alone, as its own search arranged it, which needn't be the lowest way. What is added can squeeze the spectators into the rest of a small cell, which can cost more than on a wide face at this coverage. Only a metal atom that is added, bare or in a complex, may bond to spectators, and not if one of its ligands is their like. Any other bond to one counts as another species, and so as another step. Whether such a layer would form, or last at a process's temperature, isn't tested here. Each reactant and product is at its lowest found, in a cell of its own with the whole layer. But AlH3(N(CH3)3)* was sought by landing the free molecule, so a lower form may lie behind a barrier. A path may pass through such a form, and the values still count from the given one.", "the_layer_alone_in_rev-vdW-DF2": {"copies_by_their_bonds": {"C to 1 Al": 3, "C to 1 Al (×2)": 2}}, "search": "The learned potential PET-MAD began 36 scans and 80 guesses with the bonds half made, tried tops in 112 further arrangements of the spectators, and refined the lowest. DFT tried 3 of its lowest paths, and a lower one may exist. Moves between sites, of the spectators too, are taken to be faster than the step.", "known_errors": ["Against 15 barriers of small molecules on Ru, Rh, Ir and NiAl, derived from measurements (three are those of functionals that match molecular beams, one of them RPBE), the mean absolute error was 0.41 eV (46% of the mean size) in rev-vdW-DF2, 0.50 (55%) in r²SCAN+rVV10, 0.35 (39%) in optB88-vdW and 0.16 (18%) in RPBE. On average rev-vdW-DF2 put the 7 from the gas 0.56 eV (77%) too low, the 5 splittings on the surface 0.29 eV (31%) too low and the 3 recombinations 0.28 eV (22%) too high. In rev-vdW-DF2, 29 differences between them of over 0.2 eV (0.87 on average) were 58% off, and 86% had the right sign. So rev-vdW-DF2 missed our pass mark (0.2 eV and 25%, with differences under 50% off and 85% right in sign). RPBE met it. Trends between faces are barely tested. No measured case had a halogen, a precursor or a large ligand, or was on Mo or a silicide.", "In all 26 whole reactions that were checked against tabulated enthalpies (of metal halides, carbonyls and RuO₄), all four methods put the way from the gaseous precursor to the film too far uphill, by a mean 1.6 to 1.9 eV a molecule (47% to 57% of the mean size). Their spread doesn't show this error, and how it's shared among the steps is unknown.", "That check is of clean faces. Among spectators only two values were checked, water's binding among O on Ru and CO's barrier to burning among O on Rh (with 0.44 of a layer, against the measured 0.5), and the mean absolute error was 0.18 eV (20% of the mean size) in rev-vdW-DF2, 0.33 (37%) in r²SCAN+rVV10, 0.18 (21%) in optB88-vdW and 0.27 (30%) in RPBE. These are too few for a pass.", "A lower arrangement may exist. A fragment that is no step's reactant has seldom had such a start.", "Of 161 random states and tops on covered faces, a search twice as long from another seed found one lower by over 0.1 eV for 29 (18%), by 1.12 eV at most, and only a higher one for 25. It found one for 1 of the 2 that had none.", "In 14 random cases with no spin in the narrower cells, VASP's r²SCAN+rVV10 gave the saddles' heights over their two ends within 0.008 eV of this program's on average (1.0% of their mean size), and 0.04 eV at worst."], "outcome": "On the lowest proposed path DFT found no saddle, and its products relaxed straight back to the reactants. The path may rise further, so the barrier is a lower bound for it. The top is no stationary point: DFT relaxed it with its reacting coordinates held where PET-MAD's path was highest, and with springs on any other bond within the adsorbate that was about to part.", "top_above_the_reactants_eV": {"covered": {"rev-vdW-DF2": 0.82, "r²SCAN+rVV10": 0.97, "optB88-vdW": 0.83, "RPBE": 0.28, "range": "0.69 eV, 95% of their mean size (0.15 eV without RPBE)"}, "clean": {"rev-vdW-DF2": 0.75, "r²SCAN+rVV10": 0.89, "optB88-vdW": 0.74, "RPBE": 0.61}}, "top_above_the_free_molecule_eV": {"covered": {"rev-vdW-DF2": -0.39, "r²SCAN+rVV10": -0.41, "optB88-vdW": -0.46, "RPBE": 0.5, "range": "0.96 eV, 218% of their mean size (0.07 eV without RPBE)", "signs": "differ, but only by RPBE's"}, "clean": {"rev-vdW-DF2": -1.35, "r²SCAN+rVV10": -1.44, "optB88-vdW": -1.33, "RPBE": -0.67}}, "entrance": "PET-MAD pressed the molecule through the layer onto the slab and lifted it off in several ways, and DFT relaxed only the highest point of the lowest one or two, with the height of its centre held and springs that keep its bonds from stretching far, which can raise it. A point whose layer then moved by over 0.8 Å is passed over, so the easiest way in may be lower. It lay 5.5 Å from the slab, and at -0.19 eV against the free molecule in rev-vdW-DF2. So no clear barrier over the gas was seen, but the potential may hide one further in. The layer moved by up to 0.8 Å in that relaxation, so a point further in may lie higher.", "rates": {"about": "By transition-state theory, at kT/h over the highest in free energy of the top and the two sides, with no tunnelling, diffusion or count of equivalent paths. Where two fragments meet, a constant is per site, and is to be multiplied by both coverages. The adsorbate's atoms vibrate harmonically on a rigid slab, with imaginary modes and those under 50 cm⁻¹ raised to that, which understates the entropy of what is loosely bound. They leave out the layer's own vibrations and the entropy of its arrangements. The products apart have no energy here, so no rise to them is counted.", "°C": [200, 300, 400], "forward": {"rev-vdW-DF2_zero_point_change_to_the_top_eV": -0.1, "rev-vdW-DF2_prefactor_over_the_top_at_300_°C_per_s": "1.2e+14", "log10_rate_constant_per_s": {"rev-vdW-DF2": [6.4, 7.8, 8.8], "r²SCAN+rVV10": [4.7, 6.4, 7.6], "optB88-vdW": [6.3, 7.7, 8.7], "RPBE": [12.1, 12.5, 12.8], "range": [7.4, 6.1, 5.2], "range_without_RPBE": [1.7, 1.4, 1.2]}}, "from_the_gas": {"about": "Of an ideal gas that is trapped at every collision, and then either leaves or takes this step, on 15 sites a nm². It assumes a free way to where the path begins, which may be a ready hole in the layer, so the real chance may be orders of magnitude lower.", "collisions_per_site_and_s_at_10_Pa": [8600.0, 7800.0, 7200.0], "log10_chance_per_collision_if_the_way_in_is_free": {"rev-vdW-DF2": [-0.6, -1.2, -1.6], "r²SCAN+rVV10": [-0.5, -1.0, -1.4], "optB88-vdW": [-0.2, -0.6, -1.0], "RPBE": [-10.0, -8.9, -8.2], "range": [9.8, 8.3, 7.2], "range_without_RPBE": [0.4, 0.6, 0.6]}}}, "in_rev-vdW-DF2": {"apart": {"AlH3(N(CH3)3)*": "Al to 4 Al and 1 Ru; H to 1 Al (×3)"}, "along_the_path": {"before": {"eV_against_the_top_on_the_structures_mesh": -0.81, "parting_Al1–N6_Å": 2.15, "bonded": "Al to 4 Al and 1 Ru; H to 1 Al (×3)"}, "top": {"eV_against_the_top_on_the_structures_mesh": 0.0, "parting_Al1–N6_Å": 3.79, "bonded": "Al to 4 Al and 1 Ru; H to 1 Al (×3)"}}, "at_the_top": {"bonds_to_the_slab_Å": {"Al1–Al(s)": [2.61, 2.63, 2.63, 2.67], "Al1–Ru(s)": [2.66], "H15–Al(s)": [1.8], "H16–Al(s)": [1.79], "H17–Al(s)": [1.79]}, "own_bonds_Å": {"C2–N6": 1.45, "N6–C7": 1.45, "N6–C11": 1.46, "Al1–H15": 1.78, "Al1–H16": 1.78, "Al1–H17": 1.69}, "bader_charge_e": -0.83, "bader_charges_e": {"Al1": 1.63, "C2": 0.34, "N6": -0.97, "C7": 0.34, "C11": 0.34}, "work_function_eV": {"the_layer_alone": 4.07, "with_it": 3.96}, "wavenumbers_cm-1": "17 33 44 50 71 78 212 252 267 278 279 281 350 415 418 595 642 743 815 916 1030 1031 1036 1076 1084 1085 1163 1189 1254 1261 1262 1264 1390 1391 1427 1427 1428 1434 1446 1456 1458 1535 2808 2811 2823 2955 2958 2967 2999 3010 3016", "to_the_nearest_spectators_Å": ["H16–H(l) 1.95", "H15–H(l) 2.08", "H17–C(l) 2.59"], "structure_Å": "Al1 0.00 0.00 1.19; C2 1.07 0.21 5.27; H3 2.09 0.46 4.92; H4 1.09 0.16 6.38; H5 0.80 -0.79 4.88; N6 0.13 1.20 4.78; C7 0.49 2.54 5.20; H8 1.51 2.78 4.86; H9 -0.20 3.27 4.76; H10 0.46 2.66 6.31; C11 -1.24 0.87 5.15; H12 -1.40 0.85 6.25; H13 -1.93 1.62 4.72; H14 -1.51 -0.12 4.75; H15 -1.75 0.00 1.51; H16 1.75 -0.04 1.50; H17 -0.02 -1.66 1.49; Ru(s) 0.00 0.01 -1.47; Al(s) 0.01 2.19 -0.33; Al(s) 2.20 0.02 -0.24; Al(s) -2.21 0.03 -0.23; Al(s) -0.01 -2.19 -0.21; H(l) 2.96 1.42 1.93; H(l) -3.32 1.30 1.94; C(l) 0.84 -3.83 2.63"}}, "notes": ["Some of the clean face's values are from a cell of another width.", "In RPBE the reactant lies above the free molecule at this structure, so barriers and rates from that state mean little there."], "run_times": ["a search for a fragment's layers with the learned potential PET-MAD (226 atoms): 6,252 s on 16 vCPUs (AMD EPYC).", "anneals by molecular dynamics, and relaxations with a learned potential, and not DFT (176 atoms): 105 s on one shared H100.", "relaxations with a learned potential, and not DFT (176 atoms): 4 s on one shared H100.", "rev-vdW-DF2 relaxation of a slab in our DFT code, 4 runs (176 atoms): 517 to 1,023 s each on 16 vCPUs (AMD EPYC).", "rev-vdW-DF2 single point on a slab in our DFT code, with a search for lower electronic states, 3 runs (176 to 193 atoms): 47 to 567 s each on 16 vCPUs (AMD EPYC).", "a search for a fragment's poses with the learned potential PET-MAD (143 atoms): 1,242 s on 16 vCPUs (AMD EPYC).", "a search for a step's saddles with the learned potential PET-MAD, 2 runs (143 to 193 atoms): 3,221 to 10,385 s each on 16 vCPUs (AMD EPYC, Intel Xeon).", "a search for a fragment's poses among spectators with the learned potential PET-MAD (193 atoms): 3,947 s on 16 vCPUs (AMD EPYC).", "rev-vdW-DF2 search for a saddle and its ends in our DFT code, with the learned potential PET-MAD choosing the steps (193 atoms): 1,526 s on 16 vCPUs (AMD EPYC).", "r²SCAN+rVV10 single point on a slab in our DFT code, with a search for lower electronic states, 2 runs (176 to 193 atoms): 240 to 374 s each on 16 vCPUs (AMD EPYC).", "optB88-vdW single point on a slab in our DFT code, with a search for lower electronic states, 2 runs (176 to 193 atoms): 126 to 316 s each on 16 vCPUs (AMD EPYC, Intel Xeon).", "RPBE single point on a slab in our DFT code, with a search for lower electronic states, 2 runs (176 to 193 atoms): 82 to 84 s each on 16 vCPUs (AMD EPYC).", "rev-vdW-DF2 force constants of an adsorbate by finite differences in our DFT code, 3 runs (193 atoms): 1,065 to 1,584 s each on 16 vCPUs (AMD EPYC, Intel Xeon)."]}